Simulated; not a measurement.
{"material": "amorphous SiO₂/largely crystalline HfO₂ with an oxide layer of Tb, at 10.9×10¹⁴ cations/cm²", "family": "thinner and thicker dipole layers between amorphous silica and largely crystalline hafnia", "design": {"dopant": "Tb", "codopant": null, "share": 50, "cations": 12}, "added_cations_1e14_per_cm2": {"Tb": 10.88}, "method": "Learned potentials made this structure. NEP89 quenched the two films, and PET-MAD relaxed them, and then, with every mass set to 25 u, melted the middle of the stack at 5000 K, held it at 3200 K for 4.5 ps, cooled it to 1400 K in 9 ps and then to 100 K, and relaxed it. r²SCAN in our DFT code at 500 eV (PAW, Γ point, dipole correction) then relaxed it for up to 12 steps, towards 0.12 eV/Å. Atoms tagged 0 stayed where the potentials put them, and those tagged 2 moved as one body. The undoped stacks' and crystalline oxides' values were calculated beforehand in our DFT code, with the same PAW files. A threshold shift is the vacuum step of a blank, which is the same stack with a layer of HfO₂, less this stack's. The learned potential is poor for open 4f shells, so it melted Y in place of Tb, and only the DFT relaxation tells the two apart. There Tb is trivalent, with its 4f electrons held in the core, so their levels are left out of the gap. The blank's layer has as many cations as this one. What HSE06 adds to the blank is taken from a blank with eight. No cell was tested for whether bonds still join the silica to the hafnia.", "check_against_measurements": "At this dose the method failed its check. With La, Al and Y, mean shifts from the blank were 0.37 V off, where predicting no shift gives 0.29, though the three came out in the measured order. From the stack with no layer, which wasn't the check's zero, they were 0.20 V off. The measured values were interpolated or scaled from other doses, and the other elements and quantities are unchecked at this one. No measured shift was compared for Tb.", "limits": "There is no silicon channel, gate metal or fixed charge, and the layer was put at the interface by hand. The potentials have no explicit long-range electrostatics. PET-MAD's energies favour large dipoles more than r²SCAN's do, so it probably exaggerates differences between layers. The slab's free faces can set its gap. The melt's height is fixed by an assumed volume for each oxide, which the added thickness mostly repeats.", "note": "This is one small glass. Its step scatters from glass to glass by 0.6 to 1.2 V, depending on the layer, so only the mean of many is a prediction. A state's shares are as our DFT code divides it among the atoms, and another division would give other shares.", "caution": "Some of these results are doubtful; see the notes after them.", "zero_of_the_shifts": "The blank only adds HfO₂ to HfO₂, which should shift nothing, yet its vacuum step lies 0.41 ± 0.05 V from that of the stack with no layer, for an unknown cause. So the zero of these shifts is unsure by about that much, and those from the blank were mostly more negative than the measured ones.", "threshold_shift_of_all_cells_V": {"mean": -0.633, "standard_error": 0.089, "cells": 128, "mean_from_the_stack_with_no_layer": -0.223}, "r2SCAN": {"vacuum_step_hafnia_less_silica_eV": -0.59, "slab_gap_eV": 3.671, "highest_filled_state_shares": {"O": 0.96, "Si": 0.01, "Hf": 0.0, "Tb": 0.03}, "lowest_empty_state_shares": {"O": 0.57, "Si": 0.38, "Hf": 0.0, "Tb": 0.05}, "threshold_shift_V": -0.458, "largest_force_left_eV_per_angstrom": 0.077, "dopants": {"Tb": {"effective_coordination_number": 5.17, "oxygen_bond_angstrom": 2.266, "share_of_its_oxygens_on_Si": 0.56, "share_of_its_oxygens_on_Hf": 0.41}}, "Si_O_Si_bridges": 37, "oxygens_on_one_Si": 21, "O_O_bonds": 0}, "structure_from_the_learned_potentials": {"cell_angstrom": [10.5, 10.5, 31.0], "elements": "O O Si O O Si O O O O Si Si O Si O O Si Si Si O Si O O O Si Si O O O O Si Si O O O O Si O O O O O Si O Si Si O Si O O O O Si O O O O O O O O Si O Si Si Si O O Si O O O O O Hf O O O O O O Hf Hf Hf Hf O Hf Hf O O O O O O O Hf O Hf O O O O O O Hf O Hf Hf O O Hf O Hf O O O O O Hf Hf Hf O O Hf O O O Hf O O O Hf Hf O O Hf O O O O Hf Hf O O Tb O Tb O O O Tb O Tb Tb Tb O Tb O O Tb O Tb O O O Tb O Tb O Tb O O O O", "tags": "100111001101111001110010100101000110100000010100001100010110011111110101211221212111122111112222212112211222112221221111111122221112212212112222111111111111111111111111111111", "positions_angstrom": [[9.785, 7.622, 15.79], [4.109, 6.675, 7.586], [1.584, 4.051, 8.109], [9.011, 7.894, 13.164], [4.718, 2.09, 10.072], [1.65, 4.19, 11.175], [2.352, 7.379, 5.832], [8.678, 5.124, 7.726], [2.911, 3.21, 11.62], [8.732, 3.292, 9.802], [1.629, 8.667, 6.553], [9.218, 2.609, 11.191], [1.472, 9.884, 12.952], [1.136, 7.895, 9.584], [6.363, 8.978, 12.387], [1.655, 8.47, 8.179], [7.398, 9.168, 8.642], [2.354, 8.632, 12.442], [5.153, 8.746, 11.353], [5.495, 2.47, 12.511], [3.836, 0.393, 6.411], [2.869, 3.189, 7.641], [2.263, 7.441, 13.541], [0.127, 3.354, 7.945], [2.892, 7.553, 15.078], [7.943, 5.652, 6.362], [7.91, 9.407, 5.542], [10.358, 7.09, 9.908], [6.96, 10.434, 7.722], [1.996, 8.246, 10.863], [5.672, 6.67, 8.006], [6.789, 10.482, 6.101], [5.194, 10.15, 5.861], [2.562, 0.588, 10.27], [5.102, 7.182, 10.875], [5.534, 3.272, 6.767], [8.936, 6.952, 14.607], [0.074, 8.82, 6.065], [6.182, 8.06, 8.701], [6.534, 6.389, 6.674], [7.602, 4.289, 5.49], [2.514, 9.981, 6.159], [3.943, 3.288, 6.411], [4.94, 9.889, 10.199], [9.007, 8.393, 6.268], [6.95, 2.372, 13.314], [3.984, 0.674, 8.016], [2.973, 6.073, 6.58], [8.116, 2.613, 7.393], [3.692, 1.853, 5.657], [0.269, 3.254, 11.302], [1.825, 4.543, 9.634], [9.042, 3.619, 8.24], [3.614, 4.779, 5.757], [7.008, 1.477, 5.457], [7.45, 5.876, 11.16], [8.846, 6.849, 5.715], [1.283, 5.372, 12.147], [9.634, 1.059, 11.357], [8.65, 8.45, 7.866], [5.913, 5.393, 8.974], [4.032, 0.651, 9.64], [9.302, 2.582, 17.909], [0.213, 2.685, 17.136], [4.592, 3.083, 11.338], [5.962, 5.792, 10.596], [8.168, 3.049, 12.343], [5.014, 4.621, 11.205], [7.038, 2.917, 6.226], [7.895, 9.538, 10.095], [1.665, 5.462, 7.331], [7.316, 0.783, 13.437], [0.449, 6.02, 25.537], [9.354, 4.327, 20.021], [2.762, 4.236, 21.455], [8.089, 7.762, 23.528], [5.368, 0.766, 23.723], [3.536, 0.734, 19.66], [8.133, 2.51, 25.483], [4.811, 5.888, 17.865], [0.443, 2.52, 25.542], [5.238, 6.131, 19.882], [2.589, 7.732, 21.408], [10.447, 6.121, 20.127], [5.318, 2.644, 19.911], [0.442, 9.523, 25.543], [6.841, 4.261, 25.11], [7.78, 7.765, 21.361], [8.977, 0.707, 19.787], [0.765, 9.632, 18.228], [0.936, 5.778, 18.392], [9.187, 7.765, 19.832], [8.089, 4.259, 23.525], [8.133, 9.506, 25.489], [5.368, 4.266, 23.72], [1.591, 7.772, 25.114], [0.118, 0.768, 23.726], [2.536, 0.79, 21.471], [2.839, 7.777, 23.527], [9.213, 2.41, 21.849], [9.207, 9.532, 21.865], [8.089, 0.758, 23.53], [5.368, 7.769, 23.722], [6.449, 7.721, 19.703], [1.961, 0.743, 18.229], [0.116, 7.771, 23.727], [4.253, 2.517, 24.009], [6.839, 7.762, 25.113], [0.966, 0.782, 20.114], [0.656, 3.936, 16.267], [1.589, 0.771, 25.117], [8.138, 6.006, 25.483], [9.504, 2.515, 24.012], [3.809, 7.699, 19.846], [5.692, 2.514, 25.537], [2.884, 9.522, 25.488], [9.73, 5.606, 13.99], [3.981, 2.462, 21.799], [7.784, 4.363, 21.408], [10.492, 9.452, 20.253], [10.208, 2.456, 20.087], [1.383, 2.803, 21.311], [6.707, 2.55, 21.501], [7.725, 0.733, 21.432], [2.84, 4.269, 23.524], [2.889, 6.021, 25.478], [2.887, 2.524, 25.486], [9.506, 6.015, 24.011], [1.445, 9.513, 21.715], [3.245, 1.135, 16.842], [4.013, 5.987, 21.797], [9.502, 9.518, 24.015], [6.838, 0.761, 25.114], [6.69, 6.062, 21.596], [5.696, 6.015, 25.534], [4.256, 6.018, 24.006], [9.211, 6.076, 21.889], [0.118, 4.266, 23.726], [1.476, 5.812, 21.409], [3.907, 9.586, 21.865], [1.594, 4.268, 25.112], [4.252, 9.518, 24.013], [5.691, 9.514, 25.541], [2.839, 0.775, 23.531], [5.733, 9.614, 14.525], [6.693, 9.496, 21.634], [1.24, 4.567, 14.344], [5.817, 2.529, 17.939], [6.478, 0.218, 16.281], [2.212, 6.275, 15.849], [7.536, 1.18, 17.87], [4.235, 0.55, 14.447], [9.436, 6.175, 11.826], [2.134, 0.54, 14.986], [5.141, 9.476, 20.069], [1.282, 2.745, 18.456], [0.804, 7.686, 17.207], [2.264, 8.852, 15.819], [6.704, 3.124, 14.712], [5.594, 5.674, 15.852], [7.397, 6.689, 15.043], [5.024, 2.09, 15.895], [4.518, 7.539, 15.071], [6.37, 0.791, 19.747], [1.481, 2.343, 13.809], [2.781, 4.71, 17.594], [3.979, 4.113, 15.813], [1.376, 1.288, 11.874], [0.607, 1.232, 16.533], [8.337, 9.814, 12.118], [6.391, 4.359, 19.838], [1.146, 7.815, 19.982], [3.724, 4.132, 19.667], [3.91, 9.009, 12.388]]}, "structure_after_r2SCAN": {"cell_angstrom": [10.5, 10.5, 31.0], "elements": "O O Si O O Si O O O O Si Si O Si O O Si Si Si O Si O O O Si Si O O O O Si Si O O O O Si O O O O O Si O Si Si O Si O O O O Si O O O O O O O O Si O Si Si Si O O Si O O O O O Hf O O O O O O Hf Hf Hf Hf O Hf Hf O O O O O O O Hf O Hf O O O O O O Hf O Hf Hf O O Hf O Hf O O O O O Hf Hf Hf O O Hf O O O Hf O O O Hf Hf O O Hf O O O O Hf Hf O O Tb O Tb O O O Tb O Tb Tb Tb O Tb O O Tb O Tb O O O Tb O Tb O Tb O O O O", "tags": "100111001101111001110010100101000110100000010100001100010110011111110101211221212111122111112222212112211222112221221111111122221112212212112222111111111111111111111111111111", "positions_angstrom": [[9.563, 7.648, 15.783], [4.109, 6.675, 7.586], [1.584, 4.051, 8.109], [8.879, 7.892, 13.151], [4.653, 2.068, 10.089], [1.57, 4.205, 11.176], [2.352, 7.379, 5.832], [8.678, 5.124, 7.726], [2.815, 3.198, 11.614], [8.68, 3.33, 9.794], [1.629, 8.667, 6.553], [9.111, 2.66, 11.21], [1.294, 9.849, 12.88], [1.077, 7.861, 9.55], [6.233, 9.011, 12.371], [1.655, 8.47, 8.179], [7.398, 9.168, 8.642], [2.219, 8.603, 12.436], [5.036, 8.724, 11.341], [5.348, 2.484, 12.548], [3.836, 0.393, 6.411], [2.869, 3.189, 7.641], [2.104, 7.452, 13.569], [0.127, 3.354, 7.945], [2.707, 7.567, 15.114], [7.943, 5.652, 6.362], [7.91, 9.407, 5.542], [10.317, 7.015, 9.821], [6.96, 10.434, 7.722], [1.881, 8.205, 10.865], [5.672, 6.67, 8.006], [6.789, 10.482, 6.101], [5.194, 10.15, 5.861], [2.478, 0.586, 10.208], [5.025, 7.167, 10.852], [5.534, 3.272, 6.767], [8.798, 6.918, 14.58], [0.074, 8.82, 6.065], [6.182, 8.06, 8.701], [6.534, 6.389, 6.674], [7.602, 4.289, 5.49], [2.514, 9.981, 6.159], [3.943, 3.288, 6.411], [4.836, 9.861, 10.187], [9.007, 8.393, 6.268], [6.821, 2.426, 13.328], [3.984, 0.674, 8.016], [2.973, 6.073, 6.58], [8.116, 2.613, 7.393], [3.692, 1.853, 5.657], [0.16, 3.318, 11.318], [1.795, 4.521, 9.635], [9.042, 3.619, 8.24], [3.614, 4.779, 5.757], [7.008, 1.477, 5.457], [7.361, 5.859, 11.197], [8.846, 6.849, 5.715], [1.256, 5.411, 12.124], [9.515, 1.111, 11.359], [8.65, 8.45, 7.866], [5.913, 5.393, 8.974], [3.963, 0.64, 9.633], [8.964, 2.69, 17.764], [-0.11, 2.741, 17.019], [4.484, 3.079, 11.335], [5.896, 5.778, 10.598], [8.028, 3.095, 12.336], [4.922, 4.607, 11.168], [7.038, 2.917, 6.226], [7.882, 9.537, 10.099], [1.665, 5.462, 7.331], [7.188, 0.846, 13.452], [0.071, 6.034, 25.416], [8.984, 4.349, 19.915], [2.396, 4.267, 21.349], [7.711, 7.775, 23.407], [4.991, 0.78, 23.602], [3.21, 0.79, 19.545], [7.755, 2.523, 25.362], [4.55, 5.798, 17.734], [0.066, 2.534, 25.421], [4.901, 6.117, 19.772], [2.233, 7.732, 21.268], [10.092, 6.126, 20.029], [4.958, 2.647, 19.808], [0.064, 9.536, 25.423], [6.463, 4.274, 24.989], [7.425, 7.771, 21.236], [8.644, 0.739, 19.648], [0.481, 9.69, 18.136], [0.656, 5.71, 18.357], [8.845, 7.78, 19.717], [7.711, 4.272, 23.404], [7.755, 9.52, 25.368], [4.99, 4.279, 23.599], [1.213, 7.785, 24.994], [-0.26, 0.782, 23.605], [2.203, 0.79, 21.36], [2.461, 7.791, 23.407], [8.841, 2.425, 21.727], [8.846, 9.56, 21.736], [7.711, 0.771, 23.409], [4.99, 7.783, 23.601], [6.11, 7.704, 19.57], [1.629, 0.814, 18.155], [-0.262, 7.784, 23.607], [3.875, 2.53, 23.888], [6.462, 7.775, 24.992], [0.63, 0.82, 20.033], [0.437, 3.955, 16.156], [1.211, 0.784, 24.997], [7.76, 6.019, 25.362], [9.126, 2.529, 23.891], [3.454, 7.674, 19.696], [5.314, 2.528, 25.416], [2.506, 9.536, 25.367], [9.675, 5.634, 13.96], [3.603, 2.478, 21.686], [7.424, 4.365, 21.297], [10.147, 9.483, 20.132], [9.855, 2.494, 19.974], [0.998, 2.886, 21.173], [6.333, 2.548, 21.399], [7.379, 0.743, 21.303], [2.462, 4.282, 23.403], [2.512, 6.034, 25.357], [2.509, 2.538, 25.365], [9.128, 6.028, 23.89], [1.089, 9.506, 21.582], [2.888, 1.297, 16.747], [3.654, 6.006, 21.677], [9.124, 9.531, 23.894], [6.46, 0.774, 24.994], [6.321, 6.069, 21.475], [5.318, 6.028, 25.413], [3.878, 6.031, 23.885], [8.841, 6.095, 21.77], [-0.26, 4.279, 23.605], [1.113, 5.858, 21.322], [3.548, 9.602, 21.716], [1.216, 4.282, 24.992], [3.874, 9.532, 23.892], [5.313, 9.528, 25.42], [2.461, 0.788, 23.41], [5.46, 9.578, 14.483], [6.332, 9.505, 21.485], [1.319, 4.534, 14.316], [5.424, 2.58, 17.8], [6.135, 0.269, 16.177], [2.004, 6.319, 15.894], [7.198, 1.274, 17.739], [3.917, 0.496, 14.368], [9.382, 6.187, 11.822], [1.795, 0.504, 14.961], [4.802, 9.48, 19.907], [0.931, 2.781, 18.364], [0.592, 7.68, 17.229], [2.098, 8.872, 15.845], [6.511, 3.208, 14.705], [5.407, 5.598, 15.731], [7.251, 6.598, 14.953], [4.675, 2.114, 15.716], [4.332, 7.521, 15.069], [6.036, 0.824, 19.608], [1.344, 2.314, 13.747], [2.489, 4.66, 17.503], [3.573, 4.167, 15.493], [1.258, 1.28, 11.818], [0.238, 1.263, 16.446], [8.231, 9.836, 12.169], [6.052, 4.348, 19.731], [0.794, 7.827, 19.815], [3.389, 4.152, 19.575], [3.783, 8.956, 12.377]]}, "notes_on_the_results": {"known_limit": "Where our DFT code holds a lanthanide's 4f shell in the core, it uses pslibrary's PAW files with an added f projector. That projector was set by agreement with VASP, so a repeat in VASP isn't wholly independent. "}, "run_times": ["melt and quench of 2 cells with the learned potential PET-MAD, 64 runs (174 atoms): 2,714 to 5,619 s each on 4 vCPUs (AMD EPYC, Intel Xeon).", "r²SCAN relaxation in our DFT code, 128 runs (174 atoms): 144 to 793 s each on 16 vCPUs (AMD EPYC, Intel Xeon).", "HSE06 single point in our DFT code, 4 runs (174 atoms): 538 to 1,112 s each on 16 vCPUs (AMD EPYC, Intel Xeon)."]}